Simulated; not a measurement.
{"formula": "Mg5Pd2Ga5", "space_group": "C2/m", "property": "optical response and colour of a metal", "method": {"name": "r²SCAN", "program": "dft", "known_error": "In our tests on 21 metals, its reflectance near 633 nm missed the measured one by 4 percentage points in the median, but by 19 to 28 in copper, TiN and AuAl₂, and in an earlier test by 38 in VN."}, "notes": ["The spectrum is that of independent particles, without local fields or spin–orbit coupling. The free electrons' damping isn't calculated, but taken as 0.1 eV. The transitions between bands are smeared by 0.1 eV, and their lifetimes, which would smooth peaks and dips, are left out.", "A reflectance is a flat surface's at normal incidence, and the colour is that of its mirror reflection in daylight. They and ε are means over polarisations. The film is free-standing and has that mean ε, and the sunlight is AM1.5G. The sphere is far smaller than the wavelength, and a value for a range is a mean over photon energy.", "The lowest plasmon is taken as the first energy at which ε₁ rises through zero with an ε₂ under 2, or under 5 if that zero is sharp. The strongest peak of energy loss can lie far higher. Over 8 eV ε₁ often grazes zero, so the plasmon can be many eV wide, and another zero could have counted. Its energy hasn't been tested against measurement."], "values": {"unscreened_plasma_energy_of_free_electrons_eV": 5.73, "least_unscreened_plasma_energy_over_polarisations_eV": 4.94, "polarisation_of_plasmon_and_onset": "in the direction in which the crystal conducts best", "lowest_plasmon_eV": 13.2, "interband_onset_eV": null, "reflectance_percent": {"450 nm": 70, "550 nm": 68, "633 nm": 69, "650 nm": 70}, "permittivity_at_633_nm": {"ε1": -14, "ε2": 22}, "interband_ε2": {"0.5 eV": 76, "0.75 eV": 62, "1 eV": 51, "1.25 eV": 43, "1.5 eV": 31, "2 eV": 21, "3 eV": 11, "5 eV": 4.2}, "plasmonic_quality_−ε1/ε2_at_633_nm": 0.66, "colour_CIELAB": {"L*": 86, "a*": 1, "b*": -1, "C*": 1}, "sunlight_absorbed_by_an_opaque_piece_percent": 27, "daylight_through_a_10_nm_film_percent": 19, "width_of_hyperbolic_range_eV": 0.0, "absorption_of_a_small_sphere_in_water_um2_per_um3": {"400 to 700 nm": 12, "700 to 1350 nm": 3.5}, "mean_interband_ε2_from_800_to_2500_nm": 51}, "structure": {"cell": {"a": 14.011, "b": 4.337, "c": 9.418, "beta": 130.91}, "sites": [["Mg", "2a", 0, 0, 0], ["Mg", "4i", 0.1237, 0, 0.8288], ["Mg", "4i", 0.1729, 0, 0.5229], ["Pd", "4i", 0.3547, 0, 0.9195], ["Ga", "2d", 0, 0.5, 0.5], ["Ga", "4i", 0.2656, 0, 0.2277], ["Ga", "4i", 0.4429, 0, 0.7352]], "relaxed_in": "r²SCAN", "starting_structure": "a calculated one from the Alexandria database"}, "ground_state": {"method": "r²SCAN", "program": "dft", "energy_above_hull_meV_per_atom": 25, "magnetic_order": "none"}, "notes_on_the_results": {"notes": ["The free electrons' plasma energy is 5.73 eV (6.1 at 12° from c, 6.0 along b and 4.9 at 53° from a). The plasmon is given for light polarised in the direction in which the crystal conducts best. With the transitions between bands, the lowest plasmon lies at 13.20 eV, where that polarisation's ε₁ rises through zero and ε₂, with the free electrons' part, is 0.59.", "For light polarised in the direction in which the crystal conducts best, the ε₂ of the transitions between bands is already over 1 at 0.3 eV, the lowest energy that is looked at, so no onset is given. A clear window, in which it stays under 1 just above the plasmon, is looked for only where the plasmon lies under 5 eV.", "At 633 nm, by axis, ε is −26 + 19i at 10° from c, −11 + 25i nearly perpendicular to the bc plane and −6.2 + 21i along b. Depending on the polarisation, the reflectance runs from 61 to 80%, a contrast of 20 points by the unrounded values.", "The absorption of a small sphere of it in water has no strong, clear peak between 0.5 and 5 eV, but rises to 121 μm² per μm³ by 5 eV. The sphere's plasmon needs ε₁ near −3.5 and a small ε₂."]}, "run_times": {"this_property": ["r²SCAN single point with independent-particle optics (12 atoms, 300 k-points, 152 bands, k·p interpolation between the k-points): 63 s on 16 vCPUs (AMD EPYC)."]}}